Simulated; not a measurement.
{"formula": "BaAu2Br8", "space_group": "I422", "property": "Bader charges", "method": {"name": "r²SCAN+rVV10, with Bader's analysis of the density", "program": "our DFT code", "known_error": "In our tests on over 100 crystals, our DFT code's and VASP's mean charges of an element differed by 0.01 e in the median, and by about 0.3 e at most, in perchlorates, where our DFT code's match a calculation with all the electrons."}, "notes": ["A Bader charge is not an oxidation state: in a salt it's usually smaller, and in an alloy it also counts how the atoms share the space.", "Our own script averages the atoms' charges, and gives any maximum of the density on a bond between two like atoms of a non-metal or metalloid to those atoms.", "The values leave out spin–orbit coupling."], "caution": "The crystal's structure or ground state is in some doubt; see the notes after the results.", "structure": {"cell": {"a": 7.421, "c": 13.146}, "sites": [["Ba", "2a", 0, 0, 0], ["Au", "4d", 0, 0.5, 0.25], ["Br", "16k", 0.1549, 0.3185, 0.6208]], "relaxed_in": "r²SCAN+rVV10", "starting_structure": "a calculated one from the Alexandria database"}, "values": {"mean_charges_e": {"Ba": 1.57, "Au": 0.57, "Br": -0.34}, "mean_basin_volumes_Å3": {"Ba": 27.2, "Au": 22.3, "Br": 34.7}}, "ground_state": {"method": "r²SCAN+rVV10", "program": "our DFT code", "energy_above_hull_meV_per_atom": 25, "magnetic_order": "none"}, "notes_on_the_results": {"notes": ["The basins leave out 3% of the cell, where the density is under 0.001 electrons per bohr³.", "The remaining notes are on the crystal's structure and ground state.", "In our tests on compounds of Rh, Ir, Pd, Pt or Au with oxygen or a halogen, so narrow a gap in r²SCAN+rVV10 was typically 45 to 65% narrower than HSE06's, which may itself be too wide."]}, "run_times": {"this_property": ["Our DFT code, r²SCAN+rVV10 single point with Bader charges (11 atoms, 5×5×5 k-mesh): 49 s on 4 vCPUs (Intel Xeon)."]}}